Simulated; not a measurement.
{"formula": "AgPdTe4", "space_group": "P2/m", "property": "Bader charges", "method": {"name": "r²SCAN+rVV10, with Bader's analysis of the density", "program": "our DFT code", "known_error": "In our tests on over 100 crystals, our DFT code's and VASP's mean charges of an element differed by 0.01 e in the median, and by about 0.3 e at most, in perchlorates, where our DFT code's match a calculation with all the electrons."}, "notes": ["Sites are numbered by element in the order of the structure's list, and are given only where an element's atoms differ by 0.05 e or more.", "A Bader charge is not an oxidation state: in a salt it's usually smaller, and in an alloy it also counts how the atoms share the space.", "Our own script averages the atoms' charges, and gives any maximum of the density on a bond between two like atoms of a non-metal or metalloid to those atoms.", "Electrons between the atoms, as in an electride, count as an atom's unless the density has a maximum there.", "The values leave out spin–orbit coupling."], "structure": {"cell": {"a": 5.097, "b": 4.085, "c": 7.369, "beta": 90.85}, "sites": [["Ag", "1a", 0, 0, 0], ["Pd", "1f", 0, 0.5, 0.5], ["Te", "2m", 0.2733, 0, 0.675], ["Te", "2n", 0.2882, 0.5, 0.2058]], "relaxed_in": "r²SCAN+rVV10", "starting_structure": "a calculated one from the Open Quantum Materials Database"}, "values": {"mean_charges_e": {"Ag": 0.11, "Pd": -0.18, "Te": 0.02}, "charges_of_unlike_sites_e": {"Te1": 0.08, "Te2": -0.04}, "mean_basin_volumes_Å3": {"Ag": 19.9, "Pd": 18.5, "Te": 28.7}}, "ground_state": {"method": "r²SCAN+rVV10", "program": "our DFT code", "energy_above_hull_meV_per_atom": 27, "magnetic_order": "none"}, "run_times": {"this_property": ["Our DFT code, r²SCAN+rVV10 single point with Bader charges (6 atoms, 560 k-points): 12 s on 16 vCPUs (AMD EPYC)."]}}